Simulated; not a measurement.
{"formula": "ScPdCuSi2", "space_group": "I-4m2", "property": "Bader charges", "method": {"name": "r²SCAN, with Bader's analysis of the density", "program": "our DFT code", "known_error": "In our tests on over 100 crystals, our DFT code's and VASP's mean charges of an element differed by 0.01 e in the median, and by about 0.3 e at most, in perchlorates, where our DFT code's match a calculation with all the electrons."}, "notes": ["A Bader charge is not an oxidation state: in a salt it's usually smaller, and in an alloy it also counts how the atoms share the space.", "Our own script averages the atoms' charges, and gives any maximum of the density on a bond between two like atoms of a non-metal or metalloid to those atoms.", "Electrons between the atoms, as in an electride, count as an atom's unless the density has a maximum there."], "values": {"mean_charges_e": {"Sc": 1.61, "Pd": -0.99, "Cu": -0.14, "Si": -0.24}, "mean_basin_volumes_Å3": {"Sc": 11.5, "Pd": 18.9, "Cu": 13.1, "Si": 16.4}}, "structure": {"cell": {"a": 3.876, "c": 10.164}, "sites": [["Sc", "2a", 0, 0, 0], ["Pd", "2c", 0, 0.5, 0.25], ["Cu", "2d", 0, 0.5, 0.75], ["Si", "4e", 0, 0, 0.3886]], "relaxed_in": "r²SCAN", "starting_structure": "a calculated one from the Alexandria database"}, "ground_state": {"method": "r²SCAN", "program": "our DFT code", "energy_above_hull_meV_per_atom": 0, "magnetic_order": "none"}, "run_times": {"this_property": ["Our DFT code, r²SCAN single point with Bader charges (5 atoms, 1,125 k-points): 20 s on 4 vCPUs (AMD EPYC)."]}}